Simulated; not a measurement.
{"formula": "ZrVI6", "space_group": "P-31m", "property": "magnetic ground state among collinear orders", "method": {"name": "r²SCAN+U+rVV10 (U = 1 eV on V)", "program": "dft", "known_error": "On oxides and halides with a U in our tests, it told rightly whether a magnet has a net moment or is an antiferromagnet in 158 of 184, missed measured ordered moments by 0.3 μB on average, and gave an order to 10 of 11 that really have none. Its competing phases and elements may have used any of our builds. Put on one zero, their energies agreed within 0.13 meV per atom in nine of ten, but about one magnetic run in fifty ended in another state."}, "notes": ["The moments are spins alone, and a site's is that within a sphere whose radius is about 0.4 of its atom's shortest bond.", "The values with spin–orbit coupling rest on a further run, with no atom moved and the spins started along c. All the others leave it out.", "In our tests on five chlorides and bromides, the gap in r²SCAN with a U was up to 1.5 eV too narrow."], "caution": "Some of these results are doubtful; see the notes after them.", "values": {"magnetic_order": "antiferromagnetic", "kind_of_order_is_decided_in_this_method": true, "net_moment_μB_per_formula_unit": 0.0, "site_moments_μB": {"V": [2.58, -2.58]}, "with_spin_orbit": {"sizes_of_spin_moments_μB": {"V": 2.58}}, "without_it_on_the_same_k_points": {"sizes_of_spin_moments_μB": {"V": 2.58}}, "list_of_orders": [{"order": "the ground state's order (spins opposed in all of the V–V pairs at 6.77 Å and none at 7.18 Å)", "energy_meV_per_magnetic_atom": -23}, {"order": "spins opposed in all of the V–V pairs at 6.77 Å and 2/3 at 7.18 Å", "energy_meV_per_magnetic_atom": -23}, {"order": "spins opposed in none of the V–V pairs at 6.77 Å and 2/3 at 7.18 Å", "energy_meV_per_magnetic_atom": -0.5}, {"order": "parallel spins", "energy_meV_per_magnetic_atom": 0}]}, "structure": {"cell": {"a": 7.186, "c": 6.756}, "sites": [["Zr", "1a", 0, 0, 0], ["V", "1b", 0, 0, 0.5], ["I", "6k", 0.32, 0, 0.2523]], "relaxed_in": "r²SCAN+U+rVV10 (U = 1 eV on V)", "starting_structure": "a calculated one from the Open Quantum Materials Database"}, "ground_state": {"method": "r²SCAN+U+rVV10", "program": "dft", "energy_above_hull_meV_per_atom": 3}, "notes_on_the_results": {"notes": ["By their coarse meshes of k-points, the list's energies can be several meV off.", "Spins are opposed in all of the V–V pairs at 6.76 Å and in none at 7.19 Å. The spins form alternating (001) layers, 6.8 Å apart. With its spins parallel, the net moment is 3.00 μB per formula unit, which counts the spin outside the spheres too.", "This is the lowest state found from five collinear starts. The list's distances and energies, per V, are from rougher runs with fewer k-points, on the structure relaxed from parallel spins. With the two compared states relaxed and with the full k-points, this state lies 23 meV per V below parallel spins. The list leaves out the state without moments, which lies at +2379."]}}